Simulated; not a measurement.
{"series": "GaN with 4 Li on cation sites and 4 X on cation sites, in a cell of 48 formula units, stress-free", "what_changes": "the element X", "about": "These values are gathered from the members' own records, and the series may have further members that aren't given here. A pair of members is compared in the methods that have both. The methods disagree on it if two put it in opposite orders, each by more than any stated margin, and it's otherwise too close to tell if one is within that margin. Signs are counted likewise. A percentage is null where the mean size is within the margin. Agreement between methods doesn't show that they're right.", "quantities": [{"quantity": "the rock salt phase's energy over the wurtzite phase's, in meV per formula unit", "methods_and_checks": ["DFT, from structures that the learned potential PET-MAD proposed. Each semilocal functional has its own relaxations, and any other method is a single point on those of r²SCAN+rVV10. Rock salt's cations are always quasi-random. The nearest checks against measurements follow, for r²SCAN+rVV10. The dopant's share past which rock salt is lower than wurtzite, against where it first appears in films: 33% off on 4 values (mark 25%). This missed our marks. It's 49% against 35 to 40% in AlScN, 37% against 58% in ZnMgO, and 19% against 30% in AlCrN."], "members": [{"member": "Nb", "r²SCAN+rVV10": 543.5, "r²SCAN": 597.0, "PBEsol": 513.0, "LDA": 516.7, "HSE06": 601.4}, {"member": "Ta", "r²SCAN+rVV10": 534.2, "r²SCAN": 588.5, "PBEsol": 506.5, "LDA": 511.6, "HSE06": 590.3}, {"member": "P", "note": "Its own record lists a doubt. In r²SCAN, the rock salt phase distorted past our own limit of 0.40 Å rms.", "r²SCAN+rVV10": 653.6, "PBEsol": 608.6, "LDA": 620.9, "HSE06": 702.4}], "agreement": {"margin": 2.0, "all methods": {"on_each_member's_sign": {"agree": 3, "disagree": 0}, "on_each_pair's_order": {"agree": 3, "disagree": 0}}, "PBEsol against r²SCAN+rVV10": {"on_each_member's_sign": {"agree": 3, "disagree": 0}, "on_each_pair's_order": {"agree": 3, "disagree": 0}, "mean_difference": -34.4, "mean_absolute_difference_as_percent_of_the_mean_size": 6.0, "mean_absolute_difference_in_changes_between_members_as_percent_of_their_mean_size": 14.5}, "LDA against r²SCAN+rVV10": {"on_each_member's_sign": {"agree": 3, "disagree": 0}, "on_each_pair's_order": {"agree": 3, "disagree": 0}, "mean_difference": -27.4, "mean_absolute_difference_as_percent_of_the_mean_size": 4.7, "mean_absolute_difference_in_changes_between_members_as_percent_of_their_mean_size": 8.5}, "HSE06 against r²SCAN+rVV10": {"on_each_member's_sign": {"agree": 3, "disagree": 0}, "on_each_pair's_order": {"agree": 3, "disagree": 0}, "mean_difference": 54.3, "mean_absolute_difference_as_percent_of_the_mean_size": 9.4, "mean_absolute_difference_in_changes_between_members_as_percent_of_their_mean_size": 7.6}, "r²SCAN against r²SCAN+rVV10": {"on_each_member's_sign": {"agree": 2, "disagree": 0}, "on_each_pair's_order": {"agree": 1, "disagree": 0}, "mean_difference": 53.9, "mean_absolute_difference_as_percent_of_the_mean_size": 10.0, "mean_absolute_difference_in_changes_between_members_as_percent_of_their_mean_size": 8.6}}}, {"quantity": "the wurtzite phase's gap, in eV", "methods_and_checks": ["DFT, from structures that the learned potential PET-MAD proposed. Each semilocal functional has its own relaxations, and any other method is a single point on those of r²SCAN+rVV10. The gap counts a defect's level. The nearest checks against measurements follow. The HSE06 gap, against AlScN, AlBN, AlYN and ZnMgO films: 12% off on 13 values (mark 10%); the changes are 39% off; 7 of 8 go the right way. This missed our marks."], "members": [{"member": "Nb", "r²SCAN+rVV10": 1.04, "r²SCAN": 1.07, "PBEsol": 0.83, "LDA": 0.77, "HSE06": 1.76}, {"member": "Ta", "r²SCAN+rVV10": 1.39, "r²SCAN": 1.42, "PBEsol": 1.11, "LDA": 1.04, "HSE06": 2.13}, {"member": "P", "r²SCAN+rVV10": 1.2, "r²SCAN": 1.21, "PBEsol": 0.8, "LDA": 0.89, "HSE06": 2.07}], "agreement": {"margin": 0.03, "all methods": {"on_each_member's_sign": {"agree": 3, "disagree": 0}, "on_each_pair's_order": {"agree": 2, "disagree": 0, "too_close_to_tell": 1}}, "r²SCAN against r²SCAN+rVV10": {"on_each_member's_sign": {"agree": 3, "disagree": 0}, "on_each_pair's_order": {"agree": 3, "disagree": 0}, "mean_difference": 0.0233, "mean_absolute_difference_as_percent_of_the_mean_size": 1.9, "mean_absolute_difference_in_changes_between_members_as_percent_of_their_mean_size": 5.7}, "PBEsol against r²SCAN+rVV10": {"on_each_member's_sign": {"agree": 3, "disagree": 0}, "on_each_pair's_order": {"agree": 2, "disagree": 0, "too_close_to_tell": 1}, "mean_difference": -0.297, "mean_absolute_difference_as_percent_of_the_mean_size": 24.5, "mean_absolute_difference_in_changes_between_members_as_percent_of_their_mean_size": 54.3}, "LDA against r²SCAN+rVV10": {"on_each_member's_sign": {"agree": 3, "disagree": 0}, "on_each_pair's_order": {"agree": 3, "disagree": 0}, "mean_difference": -0.31, "mean_absolute_difference_as_percent_of_the_mean_size": 25.6, "mean_absolute_difference_in_changes_between_members_as_percent_of_their_mean_size": 22.9}, "HSE06 against r²SCAN+rVV10": {"on_each_member's_sign": {"agree": 3, "disagree": 0}, "on_each_pair's_order": {"agree": 3, "disagree": 0}, "mean_difference": 0.777, "mean_absolute_difference_as_percent_of_the_mean_size": 64.2, "mean_absolute_difference_in_changes_between_members_as_percent_of_their_mean_size": 42.9}}}, {"quantity": "the barrier to uniform reversal by the layered hexagonal structure, in meV per formula unit", "methods_and_checks": ["DFT, from structures that the learned potential PET-MAD proposed. Each semilocal functional has its own relaxations, and any other method is a single point on those of r²SCAN+rVV10. A barrier is its top over the starting state, so it leaves out the larger climb from any lower structure on the way. Barriers have no measured values. The nearest checks against measurements follow, for r²SCAN+rVV10. The steepest slope of a uniform reversal's energy against its polarisation, in stress-free cells, against alloy films' coercive fields: 4.0 times as large on 9 values (mark 50%). This missed our marks. In clamped AlScN it's 6 times. Films switch by nuclei and moving walls. That slope's relative changes, against those of coercive fields: the changes are 39% off; 12 of 14 go the right way. This met our marks."], "members": [{"member": "Nb", "r²SCAN+rVV10": 269.7, "r²SCAN": 277.8, "PBEsol": 253.5, "LDA": 260.0, "HSE06": 272.5}, {"member": "Ta", "r²SCAN+rVV10": 269.9, "r²SCAN": 278.3, "PBEsol": 254.3, "LDA": 261.1, "HSE06": 273.0}, {"member": "P", "r²SCAN+rVV10": 360.5, "r²SCAN": 368.7, "PBEsol": 336.6, "LDA": 344.8, "HSE06": 365.5}], "agreement": {"margin": 2.0, "all methods": {"on_each_member's_sign": {"agree": 3, "disagree": 0}, "on_each_pair's_order": {"agree": 2, "disagree": 0, "too_close_to_tell": 1}}, "r²SCAN against r²SCAN+rVV10": {"on_each_member's_sign": {"agree": 3, "disagree": 0}, "on_each_pair's_order": {"agree": 2, "disagree": 0, "too_close_to_tell": 1}, "mean_difference": 8.23, "mean_absolute_difference_as_percent_of_the_mean_size": 2.7, "mean_absolute_difference_in_changes_between_members_as_percent_of_their_mean_size": 0.3}, "PBEsol against r²SCAN+rVV10": {"on_each_member's_sign": {"agree": 3, "disagree": 0}, "on_each_pair's_order": {"agree": 2, "disagree": 0, "too_close_to_tell": 1}, "mean_difference": -18.6, "mean_absolute_difference_as_percent_of_the_mean_size": 6.2, "mean_absolute_difference_in_changes_between_members_as_percent_of_their_mean_size": 9.1}, "LDA against r²SCAN+rVV10": {"on_each_member's_sign": {"agree": 3, "disagree": 0}, "on_each_pair's_order": {"agree": 2, "disagree": 0, "too_close_to_tell": 1}, "mean_difference": -11.4, "mean_absolute_difference_as_percent_of_the_mean_size": 3.8, "mean_absolute_difference_in_changes_between_members_as_percent_of_their_mean_size": 7.6}, "HSE06 against r²SCAN+rVV10": {"on_each_member's_sign": {"agree": 3, "disagree": 0}, "on_each_pair's_order": {"agree": 2, "disagree": 0, "too_close_to_tell": 1}, "mean_difference": 3.63, "mean_absolute_difference_as_percent_of_the_mean_size": 1.2, "mean_absolute_difference_in_changes_between_members_as_percent_of_their_mean_size": 2.4}}}, {"quantity": "the barrier on the lowest free path found, in meV per formula unit", "methods_and_checks": ["DFT, from structures that the learned potential PET-MAD proposed. Each semilocal functional has its own relaxations, and any other method is a single point on those of r²SCAN+rVV10. A barrier is its top over the starting state, so it leaves out the larger climb from any lower structure on the way. On a free path the rows of atoms needn't reverse in step, so its barrier depends on the cell's size. The main method is r²SCAN+rVV10. The other methods have only the saddle that is highest in the main one. Barriers have no measured values. The nearest checks against measurements follow, for r²SCAN+rVV10. The steepest slope of a uniform reversal's energy against its polarisation, in stress-free cells, against alloy films' coercive fields: 4.0 times as large on 9 values (mark 50%). This missed our marks. In clamped AlScN it's 6 times. Films switch by nuclei and moving walls. That slope's relative changes, against those of coercive fields: the changes are 39% off; 12 of 14 go the right way. This met our marks."], "members": [{"member": "Nb", "r²SCAN+rVV10": 87.7, "r²SCAN": 84.2, "PBEsol": 83.3, "LDA": 86.5, "HSE06": 81.5}, {"member": "Ta", "r²SCAN+rVV10": 83.2, "r²SCAN": 78.4, "PBEsol": 79.1, "LDA": 84.4, "HSE06": 75.3}, {"member": "P", "r²SCAN+rVV10": 77.6, "r²SCAN": 73.2, "PBEsol": 73.7, "LDA": 78.1, "HSE06": 69.5}], "agreement": {"margin": 2.0, "all methods": {"on_each_member's_sign": {"agree": 3, "disagree": 0}, "on_each_pair's_order": {"agree": 3, "disagree": 0}}, "r²SCAN against r²SCAN+rVV10": {"on_each_member's_sign": {"agree": 3, "disagree": 0}, "on_each_pair's_order": {"agree": 3, "disagree": 0}, "mean_difference": -4.23, "mean_absolute_difference_as_percent_of_the_mean_size": 5.1, "mean_absolute_difference_in_changes_between_members_as_percent_of_their_mean_size": 12.9}, "PBEsol against r²SCAN+rVV10": {"on_each_member's_sign": {"agree": 3, "disagree": 0}, "on_each_pair's_order": {"agree": 3, "disagree": 0}, "mean_difference": -4.13, "mean_absolute_difference_as_percent_of_the_mean_size": 5.0, "mean_absolute_difference_in_changes_between_members_as_percent_of_their_mean_size": 5.0}, "LDA against r²SCAN+rVV10": {"on_each_member's_sign": {"agree": 3, "disagree": 0}, "on_each_pair's_order": {"agree": 3, "disagree": 0}, "mean_difference": 0.167, "mean_absolute_difference_as_percent_of_the_mean_size": 1.2, "mean_absolute_difference_in_changes_between_members_as_percent_of_their_mean_size": 23.8}, "HSE06 against r²SCAN+rVV10": {"on_each_member's_sign": {"agree": 3, "disagree": 0}, "on_each_pair's_order": {"agree": 3, "disagree": 0}, "mean_difference": -7.4, "mean_absolute_difference_as_percent_of_the_mean_size": 8.9, "mean_absolute_difference_in_changes_between_members_as_percent_of_their_mean_size": 18.8}}}, {"quantity": "the polarisation that reverses by the layered hexagonal structure, in μC/cm²", "methods_and_checks": ["DFT, from structures that the learned potential PET-MAD proposed. Each semilocal functional has its own relaxations, and any other method is a single point on those of r²SCAN+rVV10. The nearest checks against measurements follow, for r²SCAN+rVV10. The polarisation, against the remanent one of AlScN, AlBN, AlYN, AlGdN, GaScN and ZnMgO films: 7% off on 15 values (mark 10%); the changes are 37% off; 6 of 6 go the right way. This met our marks."], "members": [{"member": "Nb", "r²SCAN+rVV10": 123.2, "r²SCAN": 122.7, "PBEsol": 122.8, "LDA": 125.2}, {"member": "Ta", "r²SCAN+rVV10": 122.5, "r²SCAN": 122.0, "PBEsol": 122.2, "LDA": 124.6}, {"member": "P", "r²SCAN+rVV10": 136.4, "r²SCAN": 135.6, "PBEsol": 136.0, "LDA": 138.8}], "agreement": {"margin": 0.3, "all methods": {"on_each_member's_sign": {"agree": 3, "disagree": 0}, "on_each_pair's_order": {"agree": 3, "disagree": 0}}, "r²SCAN against r²SCAN+rVV10": {"on_each_member's_sign": {"agree": 3, "disagree": 0}, "on_each_pair's_order": {"agree": 3, "disagree": 0}, "mean_difference": -0.6, "mean_absolute_difference_as_percent_of_the_mean_size": 0.5, "mean_absolute_difference_in_changes_between_members_as_percent_of_their_mean_size": 2.2}, "PBEsol against r²SCAN+rVV10": {"on_each_member's_sign": {"agree": 3, "disagree": 0}, "on_each_pair's_order": {"agree": 3, "disagree": 0}, "mean_difference": -0.367, "mean_absolute_difference_as_percent_of_the_mean_size": 0.3, "mean_absolute_difference_in_changes_between_members_as_percent_of_their_mean_size": 0.7}, "LDA against r²SCAN+rVV10": {"on_each_member's_sign": {"agree": 3, "disagree": 0}, "on_each_pair's_order": {"agree": 3, "disagree": 0}, "mean_difference": 2.17, "mean_absolute_difference_as_percent_of_the_mean_size": 1.7, "mean_absolute_difference_in_changes_between_members_as_percent_of_their_mean_size": 2.9}}}]}